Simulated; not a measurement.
{"formula": "AlNbO4", "space_group": "C2/m", "property": "point defect", "of": {"defect": "interstitial Al"}, "method": {"name": "r²SCAN supercell at one k-point, searched from several starting structures in PBEsol, corrected for its size, and set against HSE06's band edges", "program": "VASP 6.6.1, with our DFT code for the band edges and the permittivity, our DFT code for the search for higher spins, and pydefect 0.10.1 for the correction"}, "notes": ["Charges from +3 to −1 were calculated, in a supercell of 96 atoms whose images lie 10.0 Å apart. There, at one mean-value k-point, away from Γ, VASP relaxed nine defect structures with PBEsol, and then, with r²SCAN, the best at each charge that the defect held. A relaxation stops, often at its first step in the second functional, once it is predicted to gain under 4 meV more in the first or 8 meV in the second, and that gain is counted. One that runs out of steps may have up to 50 meV left. The size correction (after Kumagai and Oba) uses a static permittivity of 8.0 to 14.4 by axis.", "The remaining notes are on the crystal's structure and ground state.", "A crystal with this formula and space group has been made, but this one began from another, predicted structure, and needn't have the same arrangement of atoms.", "In a wide-gap oxide of Ti, V, Nb, Ta, Mo or W, the gap in r²SCAN is typically 0 to 15% below the measured edge of absorption, by our tests."], "caution": "Some of these results are doubtful; see the notes after them.", "structure": {"cell": {"a": 11.828, "b": 3.769, "c": 6.611, "beta": 105.91}, "sites": [["Al", "4i", 0.0994, 0, 0.1814], ["Nb", "4i", 0.1905, 0, 0.7521], ["O", "4i", 0.0624, 0, 0.8778], ["O", "4i", 0.1291, 0, 0.4748], ["O", "4i", 0.2659, 0, 0.1721], ["O", "4i", 0.3651, 0, 0.8056]], "relaxed_in": "r²SCAN", "starting_structure": "a calculated one from the Materials Project"}, "values": {"host_band_gap_eV": 4.67, "stable_charges": [3, 1, 0], "further_charges_may_be_stable": true, "transition_levels": [{"charges": "+3/+1", "above_valence_band_eV": 3.48, "below_conduction_band_eV": 1.19}, {"charges": "+1/0", "above_valence_band_eV": 3.72, "below_conduction_band_eV": 0.95}], "formation_energy_with_fermi_level_at_valence_band_top_eV": {"+3": -5.88, "+2": -2.34, "+1": 1.09, "0": 4.81}, "formation_energy_with_fermi_level_in_mid_gap_eV": 1.13, "growth_for_these_energies": {"favours_the_defect": "most", "chemical_potentials_from_elements_at_0_K_eV": {"Al": -3.48}, "in_equilibrium_with": ["the phases into which the crystal would decompose, in its place", "solid Al₂O₃ from the Materials Project", "solid Nb₂O₅ from the Materials Project", "solid Nb₁₂O₂₉ from the Materials Project"]}, "opposite_growth": {"chemical_potentials_from_elements_at_0_K_eV": {"Al": -6.62}, "in_equilibrium_with": ["the phases into which the crystal would decompose, in its place", "O₂ gas at 1000 K and 1 bar", "solid Al₂O₃ from the Materials Project"], "adds_to_formation_energy_eV": 3.14}, "unpaired_electrons": {"+3": 0, "+1": 0, "0": 1}, "capture_of_a_carrier": {"charge_before": 1, "captures": "hole", "zero_phonon_line_eV": 3.43, "relaxation_energy_eV": 1.26, "mean_phonon_energy_meV": 61, "huang_rhys_factor": 20.7, "classical_barrier_to_nonradiative_capture_eV": 0.93, "emission_peak_if_radiative_eV": 2.17, "emission_width_at_300_K_eV": 0.72}}, "ground_state": {"method": "r²SCAN", "program": "our DFT code", "energy_above_hull_meV_per_atom": 51, "magnetic_order": "none"}, "notes_on_the_results": {"notes": ["Aligned by the mean electrostatic potential, HSE06's valence-band top lies 0.77 eV below r²SCAN's, and its conduction-band bottom 0.38 eV above r²SCAN's, whose gap is 3.52 eV with the supercell's settings. Unless it is said below, a deep level stays put while those edges move, so its depth changes by that edge's shift.", "The level (+3/+1) takes more than one electron at once, but there the charge +2 lies 0.06 eV higher, so near that a negative U isn't shown.", "At a charge of +3, it has 5 O at 1.76 to 1.92 Å. At a charge of +1, it has 3 O at 1.82 to 1.99 Å. At a charge of 0, with one unpaired electron and 70% of the atoms' spin on two Nb, it has 3 O at 1.83 to 1.94 Å.", "These energies put the crystal 24 meV per atom above its competing phases of other formulas, which is within the functional's error, so it is taken as level with them, which narrows the chemical potentials' range or fixes them. From its element at 0 K, whatever else that would form, it costs 3.48 eV less.", "Where a closed shell's last filled and first empty orbitals lay close in energy and were at least partly localised, our DFT code relaxed it in r²SCAN both without spin and as a triplet. For the charge of −1, where they lay 0.15 eV apart, the triplet was then relaxed in VASP too, and there it lies 0.53 eV lower than the closed shell once the spread carriers have moved with the band edges (0.15 eV lower before), and so takes its place. No state with opposed spins and no net moment was sought.", "At a charge of +1 the defect can capture a hole from the valence-band top, which frees 3.43 eV. The atoms then move, by 3.3 amu^½ Å in mass-weighted distance, and give 1.26 eV to phonons, so the emission peaks at 2.17 eV. Of that relaxation, 0.34 eV is the correction for the cell's size, mostly for the ions' polarisation beyond it. The motion and its forces are only those within the cell. By the forces that set off that motion, the phonons' mean energy is 61 meV, and so the Huang–Rhys factor is 21. That makes the band 0.65 eV wide at half its height in the cold, and 0.72 eV at 300 K. The two states' parabolas cross 0.93 eV up, which is the classical barrier to capture without light. Any error in HSE06's gap passes into these energies. This capture is at the level (+2/+1), 3.43 eV above the valence-band top and 1.24 eV below the conduction-band bottom. That isn't among the levels above, since the state at a charge of +2 misses being stable by 0.06 eV where it comes nearest. In that state, with one unpaired electron and 59% of the atoms' spin on two Nb and one Al, it has 5 O at 1.79 to 2.02 Å. Stiff modes rule the phonons' mean energy, so the Huang–Rhys factor is a lower bound. The hole is taken from its band's edge, though by this method it first traps itself in this crystal, by 0.95 eV, which would lower the zero-phonon line by as much. In our tests in GaN, this method's emission peaks were 0.15 to 0.9 eV too low.", "These further numbers aren't settled. A state at a charge of −1 isn't counted, since a carrier is too loosely held for this method to be trusted on its energy. If it is counted, then by r²SCAN's own states, at +3, +2, +1, 0 and −1, (0/−1) lies 0.11 eV below the conduction-band bottom. A carrier in a wide orbital is counted from its band edge there, and moves with it from r²SCAN to HSE06. The energy of so spread an electron depends on the cell. At its one k-point, the perfect crystal's lowest empty level lies 0.00 eV above the conduction-band bottom.", "O₂ is taken as no richer than at 1000 K and 1 bar, and all else is at 0 K. With the Fermi level less than 1.96 eV above the valence-band top its energy is below zero, so it would form until it had pushed the Fermi level back.", "The size correction reaches 1.7 eV, so the energy at a charge of +3 is less sure. Each charge's spin was chosen at a k-point that splits degenerate levels, and in PBEsol unless another came close there or a triplet was run as above, so a higher one may be the true one. Only its likeliest places were calculated, so a lower one may have been missed. Only the nearest neighbours are listed, so longer bonds may be left out. In such a compound of Nb, HSE06's gap may be too wide as well as too narrow, and the levels' depths err with it. The edges' error also passes into the formation energies of charged states, and of those with a shallow or localised carrier.", "The remaining notes are on the crystal's structure and ground state.", "The crystal lies 51 meV per atom above another structure of this formula, one from the Materials Project in space group C2/m too but with its atoms arranged differently."], "on_the_method": {"known_error": "This sort of defect wasn't checked systematically, but donors' levels deeper than 0.1 eV were 0.4 eV from measured ones on average, and anion vacancies' 0.6 eV; formation energies were 0.5 eV off for Schottky and Frenkel pairs, nearly all in halides, and a like calculation of neutral oxygen vacancies was 0.8 eV off."}}, "run_times": {"this_property": ["Our DFT code, r²SCAN single point (12 atoms, 72 k-points): 9 s on 4 vCPUs (AMD EPYC).", "Our DFT code, HSE06 single point with band energies (12 atoms, 36 k-points, bands at 4 k-points): 29 s on 16 vCPUs (AMD EPYC).", "Our DFT code, r²SCAN single point with band energies (12 atoms, 128 k-points, bands at 4 k-points): 12 s on 4 vCPUs (AMD EPYC).", "Our DFT code, r²SCAN DFPT Γ-point phonons, permittivity and Born charges with their ground state (12 atoms, 72 k-points, further k-points of its own for the field's response): 18 s on 16 vCPUs (AMD EPYC).", "pydefect, finite-size charge corrections, 16 runs: 2 to 3 s each on 4 vCPUs, summing to 40 s.", "Our DFT code, r²SCAN relaxation of a supercell's atoms, to compare its spins, 2 runs (97 atoms, 1 k-point): 3.2 min (4 steps) and 9.2 min (spin-polarised, 6 steps) on 4 vCPUs (Intel Xeon).", "Its runs, timed or not, include those on the perfect crystal, and any on an element, but not those behind its hull of competing phases."]}}